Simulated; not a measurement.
{"material": "amorphous Ga₀.₅Zr₀.₅O₁.₅N₀.₁₇ on GaN", "family": "amorphous insulators on GaN and silicon carbide", "design": {"channel": "GaN", "host": "Zr", "guest": "Ga", "share": 0.5, "nitrogen": 0.1}, "what": "band alignment of amorphous Ga₀.₅Zr₀.₅O₁.₅N₀.₁₇ on GaN(0001)", "method": "The line-up is the mean of 10 stacks in r²SCAN, and the insulator's edges are the median of 6 vibrating cells in dielectric-dependent PBE0. All were quenched with the learned potential PET-MAD. The channel's edges are HSE06's, with spin–orbit coupling. The code is our DFT code, but for the channel's lattice and spin–orbit shift and the permittivity, which are VASP's. The interfaces are abrupt, with no interlayer. A stack has a gap if r²SCAN gives it over 0.3 eV at its one k-point. The others are averaged in, and the barriers are unsound if they are the majority. The optical permittivity is from r²SCAN in VASP.", "check_against_measurements": {"summary": "Barriers for holes were compared with 18 photoemission values from three groups, mostly of simple oxides on GaN. A change of insulator within one group's values was 0.63 eV off, against 1.03 eV for predicting no change, but among the metal oxides alone it was hardly better than predicting no change. Barriers for electrons failed the same check (1.6 eV off, no better than no change), and oxynitrides, the interface's own dipole and the other properties are unchecked.", "properties": {"barrier for holes": {"bar": "missed, with an error in a change of 0.63 eV, where 0.5 was allowed and predicting no change gives 1.03", "least_change_taken_as_resolved": "0.65 eV"}}, "failed": {"barrier for electrons": "an error in a change of 1.63 eV, against a bar of 0.50 and 1.60 for predicting no change"}}, "known_limit": "Against 12 measured cases on GaN and SiC, ten of this method's conduction edges were within about 0.8 eV, as often high as low. MgO's was about 3 eV too low, and that of an oxide of Al and Ti 1.5 eV too high. So a change in the barrier for electrons between insulators was no better than predicting none.", "caveats": ["By our own rule, a cell is partly crystallised if its cations' strongest Bragg peak is over half a perfect crystal's. Glassy ones have 0.15 to 0.4 of it, and some lie between.", "The hybrid's gaps of these glasses can miss those of real films by about 2 eV either way. Silica's is 9.9 eV against a measured 8.9 (Afanas'ev and Stesmans, 2000), and MgO's barriers on GaN are 2.3 eV for holes and 0.1 for electrons, against a measured 1.2 and 2.8 (Supardan and colleagues, 2019)."], "against_photoemission": "This very pair wasn't compared. In the check's Ga₂O₃ on GaN, the insulator's conduction edge over the channel's valence edge is 0.38 eV below one group's measured value, and the barrier for holes is within 0.1 eV of one group's measured value. In the check's ZrO₂ on GaN, the insulator's conduction edge over the channel's valence edge is 0.32 eV below one group's measured value, and the barrier for holes is 0.75 eV above one group's measured value. Nitrogen moves the valence edge, and this design may miss by another amount.", "percent_of_stacks_with_a_gap": 100.0, "channel_gap_ev": 3.154, "values": {"electron_barrier_ev": 1.41, "hole_barrier_ev": 0.573, "insulator_gap_ev": 5.137, "density_g_cm3": 5.092, "optical_permittivity": 4.152}, "standard_errors_of_sampling": {"electron_barrier_ev": 0.102, "hole_barrier_ev": 0.097, "insulator_gap_ev": 0.065, "density_g_cm3": 0.065, "optical_permittivity": 0.049}, "partly_crystallised_but_counted_with_the_rest": {"stacks": "0 of 10", "cells_of_the_glass": "0 of 6"}, "definitions": "The barrier for holes is the channel's valence edge less the insulator's, and that for electrons is the insulator's conduction edge less the channel's. By our own rule, the glass's valence edge passes over one filled level for every 20 anions, which in oxides usually puts it 0.2 to 0.7 eV under the highest, and with nitrogen can put it further. Its conduction edge passes over up to as many empty levels that are spread over fewer than ten atoms.", "run_times": ["r²SCAN and HSE06 on the channel's crystal in our DFT code (4 atoms): 11 s on 16 vCPUs (Intel Xeon).", "melt, quench and vibrations of the glass with PET-MAD, 6 runs (112 atoms): 2,279 to 2,436 s each on 4 vCPUs (AMD EPYC).", "r²SCAN relaxation of the glass in our DFT code, 6 runs (112 atoms): 218 to 1,374 s each on 16 vCPUs (AMD EPYC, Intel Xeon).", "levels of the glass in our DFT code, once with HSE06 and twice with dielectric-dependent PBE0, 6 runs (112 atoms): 276 to 1,089 s each on 16 vCPUs (AMD EPYC, Intel Xeon).", "melt and quench of the insulator on the channel with PET-MAD, 10 runs (294 atoms): 595 to 1,706 s each on 16 vCPUs (AMD EPYC, Intel Xeon).", "r²SCAN relaxation of the stack in our DFT code, 10 runs (384 atoms): 383 to 721 s each on 16 vCPUs (AMD EPYC, Intel Xeon)."]}